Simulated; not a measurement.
{"formula": "Ba2Cd2As3", "space_group": "C2/m", "property": "spin–orbit splittings at the band edges", "method": {"name": "r²SCAN with spin–orbit coupling", "program": "dft", "known_error": "In our tests on 11 semiconductors with no atom heavier than tellurium, r²SCAN's split-off energies were typically 5% under the measured ones (in Carrier and Wei, arXiv:cond-mat/0403409), while its gaps are usually too narrow, and its spin splittings have had only one test against measurement (Sakano et al., arXiv:1205.3005)."}, "notes": ["The bands, and so the gap, were made self-consistent with spin–orbit coupling, with no atom moved.", "The crystal has an inversion, which with time reversal keeps every level twofold, so no band's spins are split.", "Coordinates of k are in the reciprocal axes of the conventional cell."], "caution": "The crystal's structure or ground state is in some doubt; see the notes after the results.", "structure": {"cell": {"a": 17.216, "b": 4.56, "c": 12.747, "beta": 126.73}, "sites": [["Ba", "4i", 0.1077, 0, 0.4521], ["Ba", "4i", 0.2314, 0, 0.8318], ["Cd", "4i", 0.0893, 0, 0.1512], ["Cd", "4i", 0.4584, 0, 0.1855], ["As", "4i", 0.1156, 0, 0.9607], ["As", "4i", 0.3482, 0, 0.7005], ["As", "4i", 0.4278, 0, 0.383]], "relaxed_in": "r²SCAN+rVV10", "starting_structure": "a measured one from the Crystallography Open Database"}, "values": {"r²SCAN_gap_without_the_coupling_eV": 0.35, "r²SCAN_gap_with_the_coupling_eV": 0.34, "valence_top_at": "near k = (0.5, 0, 0.17)", "conduction_bottom_at": "zone-boundary point k = (1, 0, 0)", "valence_spin_splitting_meV": 0, "valence_spin_splitting_coefficient_α_eV_Å": 0, "conduction_spin_splitting_meV": 0, "conduction_spin_splitting_coefficient_α_eV_Å": 0}, "ground_state": {"method": "r²SCAN+rVV10", "program": "dft", "energy_above_hull_meV_per_atom": 0, "magnetic_order": "none"}, "notes_on_the_results": {"notes": ["Without the coupling, neither edge is a threefold level that lies clear of the other bands, so no split-off energy is given.", "The remaining notes are on the crystal's structure and ground state.", "In r²SCAN+rVV10, a gap as narrow as this crystal's is often half the real one, or less."]}, "run_times": {"this_property": ["r²SCAN single point (14 atoms, 30 k-points): 15 s on 4 vCPUs (AMD EPYC).", "r²SCAN single point (14 atoms, 108 k-points): 13 s on 16 vCPUs (AMD EPYC).", "r²SCAN single point with band energies, 2 runs (14 atoms, 81 k-points): 9 s (bands at 31 k-points) and 19 s (bands at 115 k-points) on 16 vCPUs (AMD EPYC).", "r²SCAN+SOC single point with band energies (14 atoms, 40 k-points, with a search for the band edges over many further k-points): 33 s on 16 vCPUs (AMD EPYC).", "Together these used 21 vCPU-minutes."]}}